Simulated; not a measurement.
{"formula": "LaYAg2Sb4", "space_group": "P4mm", "property": "Bader charges", "method": {"name": "r²SCAN+rVV10, with Bader's analysis of the density", "program": "our DFT code", "known_error": "In our tests on over 100 crystals, our DFT code's and VASP's mean charges of an element differed by 0.01 e in the median, and by about 0.3 e at most, in perchlorates, where our DFT code's match a calculation with all the electrons."}, "notes": ["Sites are numbered by element in the order of the structure's list, and are given only where an element's atoms differ by 0.05 e or more.", "A Bader charge is not an oxidation state: in a salt it's usually smaller, and in an alloy it also counts how the atoms share the space.", "Our own script averages the atoms' charges, and gives any maximum of the density on a bond between two like atoms of a non-metal or metalloid to those atoms.", "Electrons between the atoms, as in an electride, count as an atom's unless the density has a maximum there.", "The values leave out spin–orbit coupling."], "structure": {"cell": {"a": 4.333, "c": 10.78}, "sites": [["La", "1a", 0, 0, 0], ["Y", "1b", 0.5, 0.5, 0.471], ["Ag", "2c", 0.5, 0, 0.7279], ["Sb", "1a", 0, 0, 0.5546], ["Sb", "1b", 0.5, 0.5, 0.9016], ["Sb", "2c", 0.5, 0, 0.2425]], "relaxed_in": "r²SCAN+rVV10", "starting_structure": "a calculated one from the Open Quantum Materials Database"}, "values": {"mean_charges_e": {"La": 1.49, "Y": 1.7, "Ag": -0.16, "Sb": -0.71}, "charges_of_unlike_sites_e": {"Sb1": -0.88, "Sb2": -0.81, "Sb3": -0.58}, "mean_basin_volumes_Å3": {"La": 22.8, "Y": 16.7, "Ag": 20.2, "Sb": 30.7}}, "ground_state": {"method": "r²SCAN+rVV10", "program": "our DFT code", "energy_above_hull_meV_per_atom": 5, "magnetic_order": "none"}, "run_times": {"this_property": ["Our DFT code, r²SCAN+rVV10 single point with Bader charges (8 atoms, 432 k-points): 36 s on 4 vCPUs (AMD EPYC)."]}}